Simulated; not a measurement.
{"formula": "CsLiHg2Cl6", "space_group": "R-3", "property": "spin–orbit splittings at the band edges", "method": {"name": "r²SCAN with spin–orbit coupling", "program": "dft", "known_error": "In our tests on 11 semiconductors with no atom heavier than tellurium, r²SCAN's split-off energies were typically 5% under the measured ones (in Carrier and Wei, arXiv:cond-mat/0403409), while its gaps are usually too narrow, and its spin splittings have had only one test against measurement (Sakano et al., arXiv:1205.3005)."}, "notes": ["The bands, and so the gap, were made self-consistent with spin–orbit coupling, with no atom moved.", "The crystal has an inversion, which with time reversal keeps every level twofold, so no band's spins are split.", "Coordinates of k are in the reciprocal axes of the conventional cell.", "The remaining notes are on the crystal's structure and ground state.", "The gap of a halide in r²SCAN+rVV10 is typically 25 to 35% too narrow, by our tests."], "structure": {"cell": {"a": 6.604, "c": 24.729}, "sites": [["Cs", "3a", 0, 0, 0], ["Li", "3b", 0, 0, 0.5], ["Hg", "6c", 0, 0, 0.1703], ["Cl", "18f", 0.004, 0.3233, 0.5595]], "relaxed_in": "r²SCAN+rVV10", "starting_structure": "a calculated one from the Alexandria database"}, "values": {"r²SCAN_gap_without_the_coupling_eV": 3.11, "r²SCAN_gap_with_the_coupling_eV": 3.07, "valence_top_at": "zone-boundary point k = (0, 0, 1.5)", "conduction_bottom_at": "Γ", "valence_spin_splitting_meV": 0, "valence_spin_splitting_coefficient_α_eV_Å": 0, "conduction_spin_splitting_meV": 0, "conduction_spin_splitting_coefficient_α_eV_Å": 0}, "ground_state": {"method": "r²SCAN+rVV10", "program": "dft", "energy_above_hull_meV_per_atom": 49, "magnetic_order": "none"}, "notes_on_the_results": {"notes": ["Without the coupling, neither edge is a threefold level that lies clear of the other bands, so no split-off energy is given.", "The remaining notes are on the crystal's structure and ground state.", "The crystal's relaxation began in space group P1 with 10 atoms in the primitive cell, and ended within 0.03 Å of the higher symmetry of space group R-3."]}, "run_times": {"this_property": ["r²SCAN single point (10 atoms, 32 k-points): 16 s on 4 vCPUs (Intel Xeon).", "r²SCAN single point (10 atoms, 140 k-points): 17 s on 16 vCPUs (Intel Xeon).", "r²SCAN single point with band energies (10 atoms, 32 k-points, bands at 144 k-points): 18 s on 16 vCPUs (Intel Xeon).", "r²SCAN single point with band energies (10 atoms, 32 k-points, bands at 14 k-points): 20 s on 4 vCPUs (Intel Xeon).", "r²SCAN+SOC single point with band energies (10 atoms, 32 k-points, with a search for the band edges over many further k-points): 29 s on 16 vCPUs (Intel Xeon).", "Together these used 19 vCPU-minutes."]}}